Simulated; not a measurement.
{"formula": "ZrO2", "space_group": "Pca2_1", "property": "lattice thermal conductivity", "of": {"temperature_K": 300}, "method": {"name": "the phonons' Boltzmann equation with three-phonon, four-phonon and isotope scattering, and wave-like tunnelling between branches, on forces from r²SCAN", "program": "The DFT code, phono3py 4.13 and FourPhonon 1.3, with our own scripts for the force constants", "known_error": "In our test of r²SCAN near 300 K on 44 crystals that are bonded in three dimensions, it lay typically 13% above single crystals' measured values and 50% above polycrystals', and one in ten was off by a factor of 2."}, "notes": ["The conductivity is a mean over directions, for the perfect lattice as it is at 0 K, whether or not that survives to this temperature.", "The force constants were fitted to the forces in 118 randomly displaced supercells, with Born charges found by perturbation theory with r²SCAN.", "The strongest bonds set the cubic forces' share, which says little of a loosely held atom.", "The carriers' medians are weighted by the heat that each mode carries, and that of the free path needn't be the product of the other two. These medians follow whichever modes still carry the heat, so more scattering can raise them.", "Branches are counted from the lowest at each wavevector.", "The phonons' mesh has 729 wavevectors, and a listed mode's share of the heat is that of all its equivalent wavevectors together. The modes nearest Γ also stand for the longer waves that the mesh misses, so their shares, and those of the lowest frequencies, depend on the mesh.", "Tunnelling between branches is in the conductivity, and is left out of the shares of the heat and of the medians. Tunnelling isn't calculated again for any figure in grains, with one isotope or without four-phonon scattering.", "The grains' walls are taken to scatter every phonon.", "Wavevectors q are in the reciprocal axes of the conventional cell.", "The remaining notes are on the crystal's structure and ground state.", "The gap in r²SCAN is typically 20 to 30% too narrow, by our tests."], "values": {"conductivity_W_per_m_K": 8.6, "conductivity_by_axis_W_per_m_K": {"a": 8.2, "b": 7.8, "c": 9.7}, "isotopically_pure_conductivity_W_per_m_K": 8.7, "conductivity_in_100_nm_grains_W_per_m_K": 6.0, "lattice_thermal_diffusivity_mm2_per_s": 3.1, "isochoric_heat_capacity_MJ_per_m3_K": 2.75, "heat_carriers": {"median_free_path_nm": 31, "median_speed_km_per_s": 3.7, "median_lifetime_ps": 7.2, "percent_of_heat_capacity_that_carries_half_the_heat": 1.0}, "frequency_below_which_heat_is_carried_cm-1": {"50%": 85, "90%": 278}, "percent_of_heat_by_frequency_cm-1": {"0 to 50": 20, "50 to 100": 38, "100 to 150": 16, "150 to 200": 10, "200 to 250": 5, "250 to 300": 2, "300 to 350": 2, "350 to 400": 2, "400 to 450": 2, "over 450": 3}, "percent_of_heat_by_branch": {"1": 23, "2": 31, "3": 18, "4": 2, "5": 2, "6": 3, "7 to 36": 21}, "modes_that_carry_the_most_heat": [{"branch": 3, "at": "q = (0, 0, 1/9)", "equivalent_wavevectors": 2, "frequency_cm-1": 58, "speed_km_per_s": 7.8, "lifetime_ps": 29, "percent_of_heat": 3.4}, {"branch": 2, "at": "q = (1/9, 0, 1/9)", "equivalent_wavevectors": 4, "frequency_cm-1": 46, "speed_km_per_s": 4.4, "lifetime_ps": 46, "percent_of_heat": 2.9}, {"branch": 2, "at": "q = (0, 1/9, 1/9)", "equivalent_wavevectors": 4, "frequency_cm-1": 45, "speed_km_per_s": 4.2, "lifetime_ps": 50, "percent_of_heat": 2.8}, {"branch": 3, "at": "q = (0, 1/9, 0)", "equivalent_wavevectors": 2, "frequency_cm-1": 59, "speed_km_per_s": 7.8, "lifetime_ps": 21, "percent_of_heat": 2.5}, {"branch": 2, "at": "q = (1/9, 1/9, 1/9)", "equivalent_wavevectors": 8, "frequency_cm-1": 54, "speed_km_per_s": 4.1, "lifetime_ps": 25, "percent_of_heat": 2.5}, {"branch": 2, "at": "q = (1/9, 1/9, 0)", "equivalent_wavevectors": 4, "frequency_cm-1": 44, "speed_km_per_s": 4.0, "lifetime_ps": 43, "percent_of_heat": 2.3}, {"branch": 1, "at": "q = (1/9, 1/9, 1/9)", "equivalent_wavevectors": 8, "frequency_cm-1": 51, "speed_km_per_s": 4.0, "lifetime_ps": 24, "percent_of_heat": 2.2}, {"branch": 3, "at": "q = (1/9, 0, 0)", "equivalent_wavevectors": 2, "frequency_cm-1": 54, "speed_km_per_s": 7.6, "lifetime_ps": 16, "percent_of_heat": 1.8}], "heat_capacity_weighted_anharmonic_linewidth_percent_of_frequency": 1.9, "cubic_forces_at_classical_thermal_displacements_percent_of_harmonic": 12, "four_phonon_percent_of_heat_carrying_phonons_scattering": 3, "tunnelling_percent_of_conductivity": 6}, "measured": ["Measured on ZrO2 (phase not stated): thermal conductivity 2 W/(m K) (ceramic, stabilised).", "Measured on ZrO2 (phase not stated): thermal conductivity 2 W/(m K) (273 to 1473 K).", "Measured on ZrO2 (fluorite, Fm-3m): thermal conductivity 2.1 W/(m K).", "Measured on ZrO2 (phase not stated): thermal conductivity 2.09 W/(m K) (ceramic, 293 K, 3-10% porosity).", "Measured on ZrO2 (phase not stated): thermal conductivity 1.98 W/(m K) (ceramic).", "Measured on ZrO2 (cubic, Fm-3m): thermal conductivity 2 W/(m K) (ceramic)."], "structure": {"cell": {"a": 5.287, "b": 5.073, "c": 5.098}, "sites": [["Zr", "4a", 0.0306, 0.2335, 0], ["O", "4a", 0.1341, 0.4322, 0.3584], ["O", "4a", 0.2294, 0.9636, 0.7512]], "relaxed_in": "r²SCAN", "starting_structure": "a calculated one from the Materials Project"}, "ground_state": {"method": "r²SCAN", "program": "dft", "energy_above_hull_meV_per_atom": 17, "magnetic_order": "none"}, "notes_on_the_results": {"notes": ["The conductivity would be 3% higher without four-phonon scattering, and 1% lower in the relaxation-time approximation.", "Our own correction for the longest sound waves, which phono3py's mesh samples poorly, gives 13% of the conductivity.", "A separate calculation of its harmonic spectrum, by frozen waves, found no imaginary mode at its own wavevectors.", "The remaining notes are on the crystal's structure and ground state.", "The crystal lies 17 meV per atom above another structure of this formula, a measured one (COD 2300296) in space group P2_1/c."]}, "run_times": {"this_property": ["Drawing of randomly displaced supercells: 2 s on 4 vCPUs (AMD EPYC).", "r²SCAN single point, 40 runs: from 7 s (60 atoms, 2×2×2 k-mesh) to 17 s (60 atoms, 9 k-points) on 16 vCPUs, summing to 7.2 min.", "r²SCAN single point, 82 runs: from 9 s (36 atoms, 2×2×2 k-mesh) to 55 s (60 atoms, 6 k-points) on 4 vCPUs (AMD EPYC), summing to 34 min.", "r²SCAN DFPT permittivity and Born charges with their ground state (12 atoms, 72 k-points, 288-point k-mesh for the field's response in a reduced basis): 39 s on 16 vCPUs (AMD EPYC).", "phono3py and FourPhonon, phonon Boltzmann transport with three-phonon scattering and randomly sampled four-phonon processes, after a fit of force constants to given forces (12 atoms, 729 three-phonon q-points): 3.9 min on 16 vCPUs (Intel Xeon).", "Together these used 5.4 vCPU-hours."]}}